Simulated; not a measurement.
{"formula": "Sc4ZrRu", "space_group": "P4/mmm", "property": "orbital make-up of the electronic states", "method": {"name": "r²SCAN, with Löwdin's projections of the states", "program": "our DFT code", "known_error": "In our tests on 61 crystals, our DFT code and VASP agreed within 0.05 eV on a centre and 1 point on a share nine times in ten, but another choice of orbitals often changes a share by 10 to 60% of itself, and typically moves a centre by 0.1 eV, or by 0.3 for an early metal's d and 0.7 for a metal's p."}, "notes": ["Our DFT code projects the states on free atoms' orbitals, made orthogonal by Löwdin's method, and our own script averages over energy, so counts and shares are approximate.", "A shell's centre is the mean energy of the middle 80% of its filled states, over all its element's atoms, and its marks are the means around their 10% and 90% points. Its count includes its share of the bonds, so a formally empty shell has one too.", "Energies are from the Fermi level, and states are counted down to −12 eV, or −17 for Sc 3d and Zr 4d. A shell may have gaps between its marks, so its centre is a mean and needn't be a level. Weight in a distant band can pull a mark far out, and the centre too.", "Densities of states are of both spins, and are converged to about 5%, except beside narrow peaks and in dips. Those at the Fermi level are averaged over about 0.1 eV, so beside a steep edge they take in its tail.", "The rest of the states lies in shells that aren't named, such as most elements' outer s, or in no orbital, as between the atoms. Most metals' empty p shells aren't projected on, so their neighbours' counts and shares take in part of that weight.", "The d shell of Sc is wide enough to take in part of the neighbours' states, so its weight in the filled states and at the Fermi level can be too high."], "structure": {"cell": {"a": 3.244, "c": 12.6}, "sites": [["Sc", "2g", 0, 0, 0.3799], ["Sc", "2h", 0.5, 0.5, 0.1739], ["Zr", "1a", 0, 0, 0], ["Ru", "1d", 0.5, 0.5, 0.5]], "relaxed_in": "r²SCAN", "starting_structure": "a calculated one from the Alexandria database"}, "values": {"filled_shells": {"Sc 3d": {"electrons_per_atom": 1.8, "centre_eV": -1.34, "lower_mark_eV": -2.9, "upper_mark_eV": -0.2}, "Zr 4d": {"electrons_per_atom": 3.3, "centre_eV": -1.13, "lower_mark_eV": -2.2, "upper_mark_eV": -0.3}, "Ru 4d": {"electrons_per_atom": 7.5, "centre_eV": -2.27, "lower_mark_eV": -3.3, "upper_mark_eV": -1.2}}, "states_at_the_fermi_level_per_eV_per_atom": 0.91, "mean_states_per_eV_per_atom_in_ranges_from_the_fermi_level": {"−1.5 to 0 eV": 0.99, "−0.3 to 0 eV": 0.93, "0 to 0.3 eV": 0.79, "0 to 1.5 eV": 1.22}, "shares_at_the_fermi_level_percent": {"Sc 3d": 59, "Zr 4d": 20, "Ru 4d": 2, "the rest": 19}, "states_at_the_fermi_level_per_eV_per_atom_of_its_element": {"Sc 3d": 0.8, "Zr 4d": 1.1, "Ru 4d": 0.11}}, "ground_state": {"method": "r²SCAN", "program": "our DFT code", "energy_above_hull_meV_per_atom": 41, "magnetic_order": "none"}, "notes_on_the_results": {"notes": ["Within 1.5 eV of the Fermi level the density of states, per eV and atom and averaged over about 0.1 eV, is highest (1.71) at +0.65 eV. Within 1.5 eV of the Fermi level it is lowest (0.74) at −0.30 eV."]}, "run_times": {"this_property": ["Our DFT code, r²SCAN single point with density of states (6 atoms, 363 k-points, 2,400-point k-mesh for the density of states): 28 s on 4 vCPUs (AMD EPYC)."]}}